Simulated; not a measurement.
{"fragment": "HCOO", "formula": "CHO2", "covered_by": "cymene*, 1 in the cell, or 0.6 a nm²", "abbreviations": {"cymene": "p-cymene, C10H14"}, "face": "Ru(10-15)", "about": "Part of a network of reactions for the thermal atomic layer deposition of Ru on itself. The slab was cut from the crystal at rev-vdW-DF2's lattice (a = 2.711, c = 4.276 Å), and is 7.2 Å thick, with its lowest 50% of atoms held. It has narrow (0001) terraces, between steps of both close-packed sorts. In rev-vdW-DF2's tests of this slab with Cl, CO and an adatom, a finer k-mesh than the energies' moved an energy of adsorption by up to 0.01 eV (0.6%), a wider cell (where the site was the same) by 0.01 eV (0.6%), and more held layers by 0.13 eV (7.0%), where the percentages are of those energies' mean size.", "method": "Plane-wave PAW DFT in our DFT code. rev-vdW-DF2 made the structures and vibrations, from starts that learned potentials proposed, and r²SCAN+rVV10, optB88-vdW and RPBE are single points on those structures. optB88-vdW is close kin to rev-vdW-DF2, so their agreement shows little. RPBE has no dispersion, so it binds large fragments too weakly, to the slab and to each other. A star marks what is adsorbed. Energies are electronic, with no zero-point energy unless they say so. PET-MAD ran with D3 dispersion. The slab is Ru100, with its lowest 50 atoms held, in a cell of 1.69 nm² by 25 Å, with a dipole correction. Its k-mesh is 2×2 shifted for structures and 2×2 shifted for energies, which are extrapolated from a Gaussian smearing of 0.2 eV. Each energy had a search for lower electronic states. rev-vdW-DF2's also tested for a magnet, and the other methods have spin only where it found one. In a bond or a structure the slab's atoms are marked (s) and the layer's (l), and z is from the slab's highest atom under the layer alone. Atoms count as bonded within 1.22 times the sum of their covalent radii plus 0.1 Å, and hollows of different stacking aren't told apart. Wavenumbers are with the slab held still, so by the reduced mass the stretch of a bond to one of its atoms is too low, by up to about half where that atom is much the lighter. The layer is held still too, so the stretch of a heavy atom's bond to one of its light atoms can be several times too low. The layer's copies are spectators, and whatever the equation names is added to them. Every structure has that same count, which stay whole on the slab but are arranged anew, and its energy is taken against the layer alone, as its own search arranged it, which needn't be the lowest way. What is added can squeeze the spectators into the rest of a small cell, which can cost more than on a wide face at this coverage. Only a metal atom that is added, bare or in a complex, may bond to spectators, and not if one of its ligands is their like. Any other bond to one counts as another species, and so as another step. Whether such a layer would form, or last at a process's temperature, isn't tested here.", "the_layer_alone_in_rev-vdW-DF2": {"copies_by_their_bonds": {"C to 1 Ru (×5); H to 1 Ru": 1}}, "known_errors": ["Against 9 binding energies of H, O and small molecules on Ru, Rh and Ir, derived from measurements, the mean absolute error was 0.33 eV (29% of the mean size) in rev-vdW-DF2, 0.49 (43%) in r²SCAN+rVV10, 0.33 (29%) in optB88-vdW and 0.29 (25%) in RPBE. In rev-vdW-DF2, all of them were too strong. RPBE's error is mostly that of NH₃ and two alkanes, which it binds too weakly or not at all. In rev-vdW-DF2, 7 differences between them of over 0.2 eV (0.61 on average) were 25% off, and 100% had the right sign. So rev-vdW-DF2 missed our pass mark (0.2 eV and 25%, with differences under 50% off and 85% right in sign). Trends between faces are barely tested. No measured case had a halogen, a precursor or a large ligand, or was on Mo or a compound.", "That check is of clean faces. Among spectators only two values were checked, water's binding among O on Ru and CO's barrier to burning among O on Rh (with 0.44 of a layer, against the measured 0.5), and the mean absolute error was 0.18 eV (20% of the mean size) in rev-vdW-DF2, 0.33 (37%) in r²SCAN+rVV10, 0.18 (21%) in optB88-vdW and 0.27 (30%) in RPBE. These are too few for a pass.", "A lower arrangement may exist. A fragment that is no step's reactant has seldom had such a start.", "Of 161 random states and tops on covered faces, a search twice as long from another seed found one lower by over 0.1 eV for 29 (18%), by 1.12 eV at most, and only a higher one for 25. It found one for 1 of the 2 that had none.", "In 14 random cases with no spin in the narrower cells, VASP's r²SCAN+rVV10 gave the saddles' heights over their two ends within 0.008 eV of this program's on average (1.0% of their mean size), and 0.04 eV at worst."], "search": "The learned potential PET-MAD relaxed 66 starts, and then 32 changes to the lowest. Some were set aside, as it bonded to a spectator (2 starts); it broke up (1 start). Another learned potential relaxed the lowest again. DFT relaxed 4 of the proposed structures.", "reaction": "2 H2O(g) + CH4(g) → HCOO* + 3.5 H2(g)", "its_energy_eV": {"covered": {"rev-vdW-DF2": 0.09, "r²SCAN+rVV10": 0.18, "optB88-vdW": -0.17, "RPBE": 0.97, "range": "1.14 eV, 323% of their mean size (0.35 eV without RPBE)", "signs": "differ"}, "clean": {"rev-vdW-DF2": 0.05, "r²SCAN+rVV10": 0.09, "optB88-vdW": -0.08, "RPBE": 0.8}}, "rise_from_the_clean_face_eV": {"rev-vdW-DF2": 0.04, "r²SCAN+rVV10": 0.09, "optB88-vdW": -0.09, "RPBE": 0.17, "range": "0.26 eV, of values near zero (0.18 eV without RPBE)", "signs": "differ"}, "in_rev-vdW-DF2": {"bonded": "O to 1 Ru (×2)", "bonded_on_the_clean_face": "O to 1 Ru (×2)", "bonds_to_the_slab_Å": {"O1–Ru(s)": [2.08], "O4–Ru(s)": [2.09]}, "own_bonds_Å": {"O1–C2": 1.26, "C2–H3": 1.11, "C2–O4": 1.27}, "bader_charge_e": -0.62, "bader_charges_e": {"O1": -1.13, "C2": 1.57, "H3": 0.07, "O4": -1.13}, "work_function_eV": {"the_layer_alone": 4.07, "with_it": 4.12}, "wavenumbers_cm-1": "52 124 140 296 322 347 736 952 1293 1327 1485 2951", "to_the_nearest_spectators_Å": ["O4–H(l) 2.40"], "structure_Å": "O1 0.00 0.00 1.91; C2 -0.62 0.95 2.48; H3 -0.82 0.84 3.56; O4 -1.05 2.01 1.93; Ru(s) 0.45 0.03 -0.12; Ru(s) -0.83 2.39 -0.11; H(l) -2.92 3.48 2.23"}, "notes": ["Some of the clean face's values are from a cell of another width."], "run_times": ["a search for a fragment's layers with the learned potential PET-MAD (220 atoms): 4,286 s on 16 vCPUs (AMD EPYC).", "anneals by molecular dynamics, and relaxations with a learned potential, and not DFT (124 atoms): 98 s on one shared H100.", "relaxations with a learned potential, and not DFT, 2 runs (124 to 128 atoms): 2 s each on one shared H100.", "rev-vdW-DF2 relaxation of a slab in our DFT code, 10 runs (124 to 128 atoms): 366 to 767 s each on 16 vCPUs (AMD EPYC, Intel Xeon).", "rev-vdW-DF2 single point on a slab in our DFT code, with a search for lower electronic states, 3 runs (124 to 128 atoms): 75 to 2,616 s each on 16 vCPUs (AMD EPYC, Intel Xeon).", "a search for a fragment's poses with the learned potential PET-MAD (104 atoms): 633 s on 16 vCPUs (Intel Xeon).", "a search for a fragment's poses among spectators with the learned potential PET-MAD (128 atoms): 427 s on 16 vCPUs (AMD EPYC).", "r²SCAN+rVV10 single point on a slab in our DFT code, with a search for lower electronic states, 2 runs (124 to 128 atoms): 323 to 368 s each on 16 vCPUs (AMD EPYC).", "optB88-vdW single point on a slab in our DFT code, with a search for lower electronic states, 2 runs (124 to 128 atoms): 65 to 115 s each on 16 vCPUs (AMD EPYC, Intel Xeon).", "RPBE single point on a slab in our DFT code, with a search for lower electronic states, 2 runs (124 to 128 atoms): 51 to 129 s each on 16 vCPUs (AMD EPYC, Intel Xeon).", "rev-vdW-DF2 force constants of an adsorbate by finite differences in our DFT code (128 atoms): 1,420 s on 16 vCPUs (Intel Xeon)."]}